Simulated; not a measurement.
{"defect": "a dangling bond on O, backed by two Hf", "passivant": "F in place of the O", "place": "1.2 Å into the amorphous HfO₂ from interface 1, monolayer WS₂ under amorphous HfO₂", "stack": "amorphous HfO₂ on monolayer WS₂", "series": ["one dangling bond's passivants (at H193, a dangling bond on O, backed by two Hf) in a stack of amorphous HfO₂ on monolayer WS₂, by the passivant", "F in place of the O on the dangling bonds in a stack of amorphous HfO₂ on monolayer WS₂", "F in place of the X (X is the site's own atom), at the dangling bond that H193 leaves in a stack of amorphous HfO₂ on monolayer MoS₂, and in stacks of the same bonding, by the sheet's metal"], "model": "The clean cell has 198 atoms and is 12.7 × 11.0 Å in the plane. It repeats 6 Å of monolayer WS₂ and 13 Å of amorphous HfO₂, with no vacuum. The periodic stack alternates unstrained monolayer WS₂ with amorphous HfO₂, whose outermost O atoms are 11 Å apart, across van der Waals gaps. One S atom has a weak bond of 2.9 Å to an exposed Hf. The oxide's faces have 2.9 hydroxyl groups per nm². The oxide was melted and quenched alone, between flat walls, on the learned potential NEP89, and then annealed on the learned potential PET-MAD, while a restraint kept the film from polarising along the normal. This one was chosen from 8 that r²SCAN+rVV10 relaxed, by their energies, gaps, built-in fields and odd coordinations. It was made with Mo, of which W then replaced all. r²SCAN+rVV10 aged it by keeping whichever of 294 local disturbances lowered it without ordering the glass further, and relaxed its atoms and its period. It is one model of many possible local structures.", "method": "Plane-wave PAW DFT in our DFT code, with waves that fade out about a cutoff of 510 eV and end at 561, the one k-point (¼, ¼, ¼) and 0.01 eV of Gaussian smearing. The meta-GGA r²SCAN and the screened hybrid HSE06 each relaxed all the atoms, at a fixed lattice. In this stack r²SCAN has rVV10 and HSE06 has D3(BJ), and the others have no dispersion. In the model that corrects for periodic images, the sheet has its bulk crystal's permittivities over one layer's spacing, and a further 0.6 Å of vacuum, with smoothed edges, parts it from the insulator on each side. That width was fitted to the far atoms' potentials in 58 charged states of such stacks with glasses, and in five with h-BN. The learned potential PET-MAD, which knows no charge, relaxed 9 starts of the bare defect and 11 with the passivant, and proposed their forms. Rough neutral single points, and then the relaxed states' orbitals, suggested which charges could be stable with the Fermi level between about -1.3 and 3.7 eV on HSE06's scale below. No charge past ±4 was tried, nor past ±2 in a cell that differs from the clean one only by an O atom or an added H. r²SCAN relaxed the likeliest forms, and any that were built by rule, with the charge +3, +2, 0 or −1 when bare and 0 with the passivant. HSE06 relaxed the lowest of them, and further starts. Each charge's lowest state was then solved again with a free spin and a search for lower electronic states. A charge counts only if it stays at the defect, and its periodic images are removed by this study's own solution of Komsa and Pasquarello's model for layered dielectrics. The single points are only of the charges that HSE06 holds. So small a cell can't show a shallow level. A layer's band edges are calculated apart, in the same functional on a k-mesh, and lined up by the potential at its inner atoms. They are the bulk material's, and lack a thin layer's confinement, though a monolayer's are those of the lone sheet. A crystal's have r²SCAN's shift from spin–orbit coupling, which nothing else has, and a glass's lie in the tails of its bands. No energy has vibrations or temperature.", "known_errors": "Against 10 measured activation energies of H₂'s reaction with dangling bonds and of the H's loss, with zero-point terms, HSE06 was 0.35 eV off on average (16% of their size). That missed our marks, but beat predicting no change between like cases. The others' mean misses were: HISS 0.36 eV (17%), r²SCAN 0.39 eV (18%). At the Si and Ge of a channel, its barriers counted from H₂ in the gas were on average 0.33 eV too low (21%), and its energies to free an H atom 0.48 eV too high (18%). Some of the measured barriers count from H₂ dissolved in the oxide, which could move that first error by 0.1 eV (6%) either way. Those are all in Si, SiGe, SiC or SiO₂, and no other material's, passivant's or step's energy was checked. r²SCAN's anharmonic X–H stretches were on average 2.6% from 12 measured ones, some of them on free surfaces. That failed our check, as it did no better between like cases than predicting no change. Against 10 measured levels of dangling bonds at Si and SiC under SiO₂, HSE06 was 0.58 eV off on average (28% of the gap). That failed our check, as it did no better between like cases than predicting no change. On Si its +1/0 levels were on average 0.31 eV too low (28%), and its 0/−1 levels 0.13 eV too high (12%). On SiC those of a C adatom over a second-layer C, which may not be the measured centre, were 2.01 eV too high (62%). Against 46 measured levels of main-group defects in bulk crystals, placed in the middle of such stacks' channels, HSE06 gave a value for 43, and was 0.13 eV off on average (7% of the gap). That missed our marks, but beat predicting no change between like cases. Against 24 measured levels of transition metals placed likewise, HSE06 was 0.18 eV off on average (13% of the gap). That passed our check. Against 9 measured levels in insulators, which are less surely assigned, HSE06 gave a value for 7, and was 0.54 eV off on average (8% of the insulator's calculated gap), mostly too low. That missed our marks, but beat predicting no change between like cases. Against 36 measured valence offsets at insulators, HSE06 was 0.73 eV off on average (36% of their size), mostly too low. That missed our marks, but beat predicting no change between like cases. HSE06's isotropic hyperfine couplings were a median of 22% from 9 measured ones. That missed our marks, but beat predicting no change between like cases. A 4×4 k-mesh moved r²SCAN's formation energies of seven defects by up to 0.03 eV (about 1%) in a stack on Si that is 12 Å wide, and a Si vacancy's by 0.18 eV (about 5%) in one of 11 Å. The search for forms had one round unless the method says two, and it can miss a lower one, above all in a glass. After one round, a harder search put some charge over 0.1 eV lower in r²SCAN in 18 of 70 random defects, by 0.55 eV on average (19% of those formation energies) and up to 1.3. After two, a third round did so in 8 of 50 others, by 0.47 eV on average (23% of those formation energies) and up to 1.0. A state with fewer than two unpaired electrons had our DFT code's light search for lower electronic states, and its standard one lowered none of 180 such states. In 139 defects, VASP's r²SCAN levels on the same structures differed by 0.02 eV on average (0.8% of the first layer's HSE06 gap). In 73 cases drawn at random, a wider search from another seed found a passivated form over 0.1 eV lower in r²SCAN for 21, by up to 3.44 eV (74% of its binding energy). In 69 cases, VASP's r²SCAN binding energy on the same structures differed by 0.03 eV on average (0.5%).", "notes": ["Bare: The defect may have further levels in its own layer's wider gap, since a charge whose orbital lies in the bands of monolayer WS₂ can't be kept on it here.", "Bare: A level within about 1 eV of an edge of amorphous HfO₂ may be that of a carrier which the glass traps by itself, beside the defect.", "Bare: At a level outside the gap of monolayer WS₂, one of the two charges would in time give its carrier to those bands. It stays at the defect here, since this thin cell's gap is wider or its own atoms hold it.", "With the passivant: No other charge was run, as no form had an orbital at the defect that could take one in that range. This cell can't show a shallow level.", "With the passivant: The defect may have further levels in its own layer's wider gap, since a charge whose orbital lies in the bands of monolayer WS₂ can't be kept on it here."], "conventions": "Edges, levels and orbitals count from each functional's own valence edge of monolayer WS₂, where that layer comes nearest to the bare defect. A built-in field makes that edge vary with depth, which moves any energy that changes the charge. A binding energy is what it takes to remove the passivant, and a reaction energy is negative where passivation gives energy off. An energy at an edge or at mid-gap has the Fermi level there in monolayer WS₂, and each defect in its lowest held charge. Atoms keep their numbers in the clean stack, added ones follow those, and z runs across the layers. Each near atom is at its periodic image nearest the defect, so a bond may cross the cell's edge. An IAO charge is an atom's charge in our DFT code's intrinsic atomic orbitals.", "band_edges_eV": {"HSE06": {"monolayer WS₂": {"valence": 0.0, "conduction": 2.07}, "amorphous HfO₂": {"valence": -1.27, "conduction": 4.29}}, "HISS": {"monolayer WS₂": {"valence": 0.0, "conduction": 2.15}, "amorphous HfO₂": {"valence": -1.72, "conduction": 4.64}}, "TASK": {"monolayer WS₂": {"valence": 0.0, "conduction": 1.78}, "amorphous HfO₂": {"valence": -0.73, "conduction": 4.59}}, "r²SCAN": {"monolayer WS₂": {"valence": 0.0, "conduction": 1.71}, "amorphous HfO₂": {"valence": -0.79, "conduction": 3.63}}}, "reaction_energy_at_mid-gap_eV": {"exchanging atoms with F₂ molecules and O₂ molecules": {"HSE06": -2.05, "HISS": -2.31, "r²SCAN": -1.9}}, "effect on the gap of monolayer WS₂": {"bare, it has the charge −1 across the gap, as a fixed charge or an ionised acceptor; with the passivant, it is neutral across the gap": ["HSE06", "HISS", "r²SCAN"]}, "lowest_held_charges_as_the_Fermi_level_rises_through_that_gap": {"bare": {"HSE06": ["−1"], "HISS": ["−1"], "TASK": ["−1"], "r²SCAN": ["−1"]}, "passivated": {"HSE06": ["0"], "HISS": ["0"], "r²SCAN": ["0"]}}, "charge_transition_levels_eV": {"bare": {"+1/0, which are never the lowest together in HSE06": {"HSE06": 0.07, "HISS": 0.14, "TASK": -0.42}, "+1/−1": {"HSE06": -0.15, "HISS": -0.07, "TASK": -0.53}, "0/−1, which are never the lowest together in HSE06": {"HSE06": -0.38, "HISS": -0.27, "TASK": -0.63}}, "passivated": "No deep level was found."}, "agreement_of_the_functionals": {"all_give_the_reaction_with_the_elements_one_sign": true, "all_give_one_effect_on_the_gap": true}, "bare_at_mid-gap_in_HSE06": [{"charge": "−1", "net_spin_moment_mu_B": 0, "atoms": [{"atom": "O162", "bonds_angstrom": {"Hf74": 1.94, "Hf89": 1.992}, "bond_angles_degrees": [109.9], "iao_charge": -0.76, "iao_charge_in_the_clean_stack": -0.78}], "new_bonds_angstrom": {"Hf52–O143": 2.12, "Hf58–O159": 2.49}, "largest_move_of_a_host_atom_angstrom": {"within 5 Å": 0.46, "beyond": 0.39}, "included_correction_for_periodic_images_eV": 0.05}], "passivated_in_HSE06": [{"charge": "0", "net_spin_moment_mu_B": 0, "atoms": [{"atom": "F199", "bonds_angstrom": {"Hf89": 2.092, "Hf74": 2.207}, "bond_angles_degrees": [107.8], "iao_charge": -0.52}], "new_bonds_angstrom": {"Hf74–F199": 2.21, "Hf89–F199": 2.09}, "largest_move_of_a_host_atom_angstrom": {"within 5 Å": 0.04, "beyond": 0.03}, "included_correction_for_periodic_images_eV": 0.0, "near_atoms_angstrom": {"F199": [0.0, 0.0, 0.0], "Hf89": [0.47, 1.74, 1.07], "Hf74": [0.6, -1.73, 1.23], "O98": [1.79, -0.03, 1.73], "O161": [-1.46, 1.27, 2.06], "O99": [-1.18, -2.54, 1.01], "S43": [-1.33, -0.69, -2.73], "O127": [-0.27, 3.12, -0.07], "O144": [0.03, -1.0, 3.12], "O190": [2.41, 2.23, 0.62], "S13": [1.84, -0.68, -2.71], "S15": [0.27, 2.03, -2.74], "O139": [2.1, -2.78, 0.28], "O148": [0.95, 2.17, 3.01], "O167": [-3.08, -1.14, 2.12], "Hf63": [3.75, 0.68, 1.3], "H192": [-3.09, 2.54, -0.65]}}], "run_times": ["r²SCAN relaxation in our DFT code, 8 runs (197 to 198 atoms): 143 to 1,035 s each on 16 vCPUs (AMD EPYC, Intel Xeon).", "search of the defect's forms with the learned potential PET-MAD, 2 runs (197 atoms): 139 to 163 s each on 16 vCPUs (AMD EPYC).", "r²SCAN single point with a search for lower states in our DFT code, 2 runs (197 to 198 atoms): 217 to 263 s each on 16 vCPUs (AMD EPYC).", "r²SCAN rough single points on the proposed forms in our DFT code, 2 runs (197 atoms): 66 to 124 s each on 16 vCPUs (AMD EPYC).", "HSE06 relaxation in our DFT code, 2 runs (197 to 198 atoms): 1,190 to 1,967 s each on 16 vCPUs (AMD EPYC, Intel Xeon).", "HSE06 single point with a search for lower states in our DFT code, 4 runs (197 to 198 atoms): 51 to 57 s each on one H200.", "HSE06 relaxation in our DFT code, 2 runs (197 atoms): 43 to 68 s each on one H200.", "HISS single point with a search for lower states in our DFT code, 3 runs (197 atoms): 71 to 129 s each on one H200.", "HISS single point with a search for lower states in our DFT code, 2 runs (197 to 198 atoms): 75 to 91 s each on one H100.", "TASK single point with a search for lower states in our DFT code, 4 runs (197 to 198 atoms): 383 to 974 s each on 16 vCPUs (AMD EPYC, Intel Xeon).", "r²SCAN relaxation in our DFT code, 3 runs (197 atoms): 14 to 20 s each on one H100.", "r²SCAN single point with a search for lower states in our DFT code (197 atoms): 17 s on one H100.", "HSE06 relaxation in our DFT code (197 atoms): 23 s on one H100.", "HSE06 single point with a search for lower states in our DFT code (197 atoms): 55 s on one H100."]}